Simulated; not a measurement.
{"formula": "La2Pd3AuGe4", "space_group": "P-4m2", "property": "Bader charges", "method": {"name": "r²SCAN, with Bader's analysis of the density", "program": "our DFT code", "known_error": "In our tests on over 100 crystals, our DFT code's and VASP's mean charges of an element differed by 0.01 e in the median, and by about 0.3 e at most, in perchlorates, where our DFT code's match a calculation with all the electrons."}, "notes": ["Sites are numbered by element in the order of the structure's list, and are given only where an element's atoms differ by 0.05 e or more.", "A Bader charge is not an oxidation state: in a salt it's usually smaller, and in an alloy it also counts how the atoms share the space.", "Our own script averages the atoms' charges, and gives any maximum of the density on a bond between two like atoms of a non-metal or metalloid to those atoms.", "Electrons between the atoms, as in an electride, count as an atom's unless the density has a maximum there.", "The values leave out spin–orbit coupling."], "values": {"mean_charges_e": {"La": 1.61, "Pd": -0.75, "Au": -0.8, "Ge": -0.05}, "charges_of_unlike_sites_e": {"Pd1": -0.55, "Pd2": -0.85}, "mean_basin_volumes_Å3": {"La": 21.8, "Pd": 20.2, "Au": 22.6, "Ge": 17.8}}, "structure": {"cell": {"a": 4.408, "c": 10.187}, "sites": [["La", "2g", 0, 0.5, 0.2537], ["Pd", "1a", 0, 0, 0], ["Pd", "2g", 0, 0.5, 0.6207], ["Au", "1b", 0.5, 0.5, 0], ["Ge", "1c", 0.5, 0.5, 0.5], ["Ge", "1d", 0, 0, 0.5], ["Ge", "2g", 0, 0.5, 0.8642]], "relaxed_in": "r²SCAN", "starting_structure": "a calculated one from the Alexandria database"}, "ground_state": {"method": "r²SCAN", "program": "our DFT code", "energy_above_hull_meV_per_atom": 3, "magnetic_order": "none"}, "run_times": {"this_property": ["Our DFT code, r²SCAN single point with Bader charges (10 atoms, 432 k-points): 41 s on 4 vCPUs (AMD EPYC)."]}}